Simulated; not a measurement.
{"formula": "ZrTi2PtN", "space_group": "P4/mmm", "property": "Bader charges", "method": {"name": "r²SCAN, with Bader's analysis of the density", "program": "our DFT code", "known_error": "In our tests on over 100 crystals, our DFT code's and VASP's mean charges of an element differed by 0.01 e in the median, and by about 0.3 e at most, in perchlorates, where our DFT code's match a calculation with all the electrons."}, "notes": ["A Bader charge is not an oxidation state: in a salt it's usually smaller, and in an alloy it also counts how the atoms share the space.", "Our own script averages the atoms' charges, and gives any maximum of the density on a bond between two like atoms of a non-metal or metalloid to those atoms.", "Electrons between the atoms, as in an electride, count as an atom's unless the density has a maximum there.", "The values leave out spin–orbit coupling."], "caution": "The crystal's structure or ground state is in some doubt; see the notes after the results.", "values": {"mean_charges_e": {"Zr": 1.75, "Ti": 1.46, "Pt": -2.65, "N": -2.02}, "mean_basin_volumes_Å3": {"Zr": 12.7, "Ti": 10.2, "Pt": 29.7, "N": 11.2}}, "structure": {"cell": {"a": 4.098, "c": 4.408}, "sites": [["Zr", "1a", 0, 0, 0], ["Ti", "2e", 0, 0.5, 0.5], ["Pt", "1c", 0.5, 0.5, 0], ["N", "1b", 0, 0, 0.5]], "relaxed_in": "r²SCAN", "starting_structure": "a calculated one from the Alexandria database"}, "ground_state": {"method": "r²SCAN", "program": "our DFT code", "energy_above_hull_meV_per_atom": 65, "magnetic_order": "ferromagnetic", "kind_of_order_is_decided_in_this_method": false}, "notes_on_the_results": {"notes": ["The remaining notes are on the crystal's structure and ground state.", "DFT often gives a metal weak moments that the real one lacks, so this one's may not be real."]}, "run_times": {"this_property": ["Our DFT code, r²SCAN single point with Bader charges (5 atoms, 1,134 k-points, spin-polarised): 45 s on 4 vCPUs (AMD EPYC)."]}}